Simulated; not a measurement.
{"property": "core-level binding energies and their shifts (XPS)", "surface": "β-Si₃N₄(0001) with 6.0 NH₂ and 6.0 NH per nm²", "species": "What this step leaves on the surface.", "step": "First ligand exchange, on β-Si₃N₄(0001) with 6.0 NH₂ and 6.0 NH per nm²: AlMe₂(OiPr) monomer binds at N–H and loses Me as CH₄", "equation": "N–H* + AlMe₂(OiPr) → N–AlMe(OiPr)* + CH₄", "notation": "A star marks what is bound to the surface. Me is methyl and OiPr is isopropoxo. AlMe₂(OiPr) arrives as a monomer. Such compounds can form dimers or chains, and the energies leave out what it takes to part those.", "molecules": ["AlMe₂(OiPr), isopropoxodimethylaluminium (DMAI)", "CH₄, methane"], "structure_from": "r²SCAN+rVV10 in our DFT code relaxed it, after a search with a learned potential. In that functional the step's energy is -2.33 eV, where a negative one is downhill. That doesn't show that the step occurs, and the product may have lower forms.", "series": ["Core levels after a step on several surfaces: AlMe₂(OiPr) monomer binds at X–H and loses Me as CH₄, changing the surface", "Core levels after a step on β-Si₃N₄(0001) with 6.0 NH₂ and 6.0 NH per nm²: a precursor of Al binds at N–H and loses Me as CH₄, changing the rest of the precursor", "Core levels after a step on β-Si₃N₄(0001) with 6.0 NH₂ and 6.0 NH per nm²: AlMe₂(OiPr) monomer binds at N–H and loses L as HL, changing which ligand L reacts", "Core levels after a step on β-Si₃N₄(0001) with 6.0 NH₂ and 6.0 NH per nm²: AlMe₂(OiPr) monomer loses one Me after another, the first as it arrives from the gas, changing the number of ligands already lost"], "slab": "The slab was cut from the bulk crystal, with five atomic planes. Its lowest layers are held at the bulk's places, and their cut bonds are capped with H. Its top was annealed with the learned potential PET-MAD-S 1.6, and r²SCAN+rVV10 then chose among several forms. Here its cell has 45 Si, 69 N, 54 H, Al, 4 C and O in all, on 1.50 nm², which makes 0.67 of the added species per nm². The crystal's own narrow channels run straight through the slab, to its held back.", "definition": "A binding energy is the energy that takes one electron out of that atom's core shell, with the other electrons relaxed and the nuclei held, as in the main line of an X-ray photoelectron spectrum (XPS). It counts from the clean face's vacuum level, with the substrate's own lines held where they are on the clean face, as spectra are aligned in practice. A measured spectrum counts from the sample's Fermi level, and so lies several eV lower, so it's the distances between the lines here, the substrate's included, that compare with one. A shift is this line less the other, so that a positive one is a higher binding energy. Its initial-state part is the change in the depth of the shell's Kohn–Sham level without a hole, and its final-state part is the rest, which is negative where the hole is better screened. Satellites, multiplets and vibrations are left out.", "method": "Plane-wave PAW DFT in VASP 6.6.1, in r²SCAN, HSE06 and PBEsol, all on that one structure, with a cutoff of 450 eV, real-space projectors, Gaussian smearing of 0.05 eV, the Γ point, and the Coulomb kernel cut off across the vacuum. The PAW files are Si_GW, N_GW, H, Al_GW, C and O. Each energy is the difference of two self-consistent total energies, with and without the hole (ΔSCF). The hole is spherical and has no spin, and the rest of the core is frozen. The runs have no spin. The electron leaves the slab. Our own classical correction turns the thin slab, with a hole in every cell, into a thick solid with one hole. It treats the hole as a charge in a layered dielectric (after Komsa and Pasquarello, Phys. Rev. Lett. 110, 095505, 2013), whose permittivity is the slab's own answer to a field in r²SCAN. With a hole the bands' fillings are held, with few or no empty bands, so VASP's warnings of too few bands and of their order are expected. The energy is minimised until a step gains under 3 meV, or for at most 16 steps (twice, if those still gain over 30), in PBEsol from the ground state's orbitals, and then in each other functional from the last one's. That aims at the state which grows out of the ground state, though where the hole pulls an empty level down, electrons can drift into it. Charges are Bader's, from critic2, and count the hole's own. They're only a rough guide to a shift, since a hole makes its atom's basin swell, and the border between two atoms of one element moves easily. So a species' gain of Bader electrons overstates what the hole draws from the slab, most of all where its atom is bonded to the surface. A bond here is a distance within about 0.4 Å of the sum of two covalent radii. For H that is 0.3 Å, so a line's fragment may be named without an H that bridges to the surface.", "scale": "The calculation gives only differences, so each functional is made to match one measured line of each element, which no shift depends on: Al 2p3/2 at 72.7 eV from the Fermi level in aluminium (as given by Preobrajenski et al., 2021), with HSE06 made to match r²SCAN on AlCl3 gas instead; O 1s at 539.9 eV in H2O gas (as given by Ozaki et al., 2016); C 1s at 290.84 eV in CH4 gas (as given by Wang and Chong, 2025); N 1s at 405.52 eV in NH3 gas (as given by Jana and Herbert, 2023); Si 2p3/2 at 107.1 eV in SiH4 gas (our estimate from the 107.3 eV that Ozaki et al., 2016 give for Si 2p, which we take for the doublet's centre). ", "known_errors": "Our lab check was on OH, water and small molecules on oxides, half of them on TiO₂. r²SCAN missed 14 measured shifts between two lines of one element in one sample by 0.30 eV on average, or 11% of their mean size (HSE06 by 0.31 eV and PBEsol by 0.29 eV), and by 1.1 at most, and had the right sign in 14 of the 14 of 0.2 eV or more. It missed 4 distances between lines of unlike elements by 0.34 eV on average, or 0.16% (HSE06 by 0.26 eV and PBEsol by 0.53 eV), and by 0.5 at most. That met our own marks. It had no case like this one, with such a species on this sort of substrate, so these values' errors may be larger. The scale of Al is set in a metallic crystal, and carries over to other materials less well. On such scales r²SCAN's binding energies of gases were off from measurements by -0.1 to +0.1 eV for Sn, -1.2 to -0.3 eV for Ti, -1.1 to -0.3 eV for Cr, +0.3 to +0.4 eV for Fe and +0.2 to +0.9 eV for Co (at most 0.3%), and no other element was tested. A distance between such a line and another element's has that error too, and shifts between like compounds should be surer. On the molecules by which we chose the PAW files, r²SCAN's shifts differed on average from those of all-electron PySCF, whose whole core relaxes, by 0.15 eV for Al (6%; 6 molecules; 0.09 eV in the final-state part alone), 0.03 eV for O (2%; 8 molecules; 0.05 eV in the final-state part alone), 0.05 eV for C (1%; 10 molecules; 0.03 eV in the final-state part alone), 0.04 eV for N (1%; 8 molecules; 0.02 eV in the final-state part alone) and 0.18 eV for Si (7%; 6 molecules; 0.11 eV in the final-state part alone). In tests on a few insulators and semiconductors, a line moved by 0.03 eV on average and 0.16 at most with the holes twice as far apart, at the same coverage (21 holes, in PBEsol); by 0.03 eV on average and 0.10 at most with a thicker slab (9 holes, in PBEsol); by 0.01 eV on average and 0.08 at most with a finer k-mesh (15 holes, in PBEsol); by 0.03 eV on average and 0.13 at most with a cutoff of 600 eV and exact projectors (9 holes, in r²SCAN). Between our thin slabs of one compound, the distance of the substrate's own lines from each other varies by up to about 0.4 eV (0.7 in SrTiO₃). No shift of a surface species from a free molecule was checked against measurements, and such a one also has the error of the face's vacuum level. The lines are for this coverage, and include the field of the species in the other cells. In three PBEsol tests outside metals, a quarter of the coverage moved a line by 0.14 to 0.37 eV, or 14 to 27% of the species' change to the vacuum level. A line also depends on its structure: bonds 0.02 Å shorter moved one molecule's Hf 4f by 0.22 eV.", "substrate": {"about": "Its own lines are of a hole on one atom near the clean slab's middle, which is only 4 Å under its outermost atoms, moved by their initial-state shifts to the mean of that element's atoms there.", "binding_energy_eV": {"Si 2p3/2": {"r²SCAN": 104.67, "HSE06": 104.68, "PBEsol": 104.55}, "N 1s": {"r²SCAN": 400.42, "HSE06": 400.44, "PBEsol": 400.55}}, "standard_deviation_of_those_atoms'_levels_in_r²SCAN_eV": {"Si": 0.05, "N": 0.1}, "electronic_permittivity_in_the_slab's_middle_in_r²SCAN": 4.1, "change_of_the_vacuum_level_from_the_clean_face's_in_r²SCAN_eV": 0.33}, "lines": [{"line": "Al 2p3/2", "atom": "Al1", "which_is": "Al in C4H10AlO, bonded to O and C, and to 3 N of the surface", "atoms_like_it_with_itself": 1, "bond_lengths_ang": {"O": [1.8], "C": [2.0], "surface N": [1.88, 2.19, 2.26]}, "height_over_the_clean_face's_outermost_heavy_atom_ang": 0.2, "binding_energy_eV": {"r²SCAN": 77.26, "HSE06": 77.19, "PBEsol": 77.09}, "shifts": [{"from": "free AlMe2(OiPr)'s Al bonded to O and 2 C", "eV": {"r²SCAN": -2.18, "HSE06": -2.23, "PBEsol": -2.28}, "initial-state_part_in_r²SCAN_eV": -0.76, "final-state_part_in_r²SCAN_eV": -1.42}], "in_r²SCAN": {"bader_charge_without_and_with_the_hole_e": [2.41, 2.63], "species'_gain_of_bader_electrons_with_the_hole": 0.43, "correction_for_the_hole's_images_already_included_eV": 2.17}}, {"line": "O 1s", "atom": "O2", "which_is": "O in C4H10AlO, bonded to C and Al", "atoms_like_it_with_itself": 1, "bond_lengths_ang": {"C": [1.43], "Al": [1.8]}, "hydrogen_bonds": ["accepted from N, 2.18 Å from the H", "accepted from N, 2.29 Å from the H", "accepted from N, 1.89 Å from the H"], "height_over_the_clean_face's_outermost_heavy_atom_ang": 0.7, "binding_energy_eV": {"r²SCAN": 534.76, "HSE06": 534.7, "PBEsol": 534.89}, "shifts": [{"from": "free AlMe2(OiPr)'s O bonded to C and Al", "eV": {"r²SCAN": -2.04, "HSE06": -2.05, "PBEsol": -2.03}, "initial-state_part_in_r²SCAN_eV": -0.85, "final-state_part_in_r²SCAN_eV": -1.19}], "in_r²SCAN": {"bader_charge_without_and_with_the_hole_e": [-1.35, -0.78], "species'_gain_of_bader_electrons_with_the_hole": 0.16, "correction_for_the_hole's_images_already_included_eV": 2.27}}, {"line": "C 1s", "atom": "C3", "which_is": "C in C4H10AlO, bonded to 3 H and Al", "atoms_like_it_with_itself": 1, "bond_lengths_ang": {"H": [1.09, 1.1, 1.1], "Al": [2.0]}, "height_over_the_clean_face's_outermost_heavy_atom_ang": 1.9, "binding_energy_eV": {"r²SCAN": 287.4, "HSE06": 287.43, "PBEsol": 287.5}, "shifts": [{"from": "free AlMe2(OiPr)'s C bonded to 3 H and Al", "eV": {"r²SCAN": -2.18, "HSE06": -2.19, "PBEsol": -2.18}, "initial-state_part_in_r²SCAN_eV": -1.05, "final-state_part_in_r²SCAN_eV": -1.13}], "in_r²SCAN": {"bader_charge_without_and_with_the_hole_e": [-0.59, -1.31], "species'_gain_of_bader_electrons_with_the_hole": 0.13, "correction_for_the_hole's_images_already_included_eV": 2.36}}, {"line": "C 1s", "atom": "C4", "which_is": "C in C4H10AlO, bonded to H, O and 2 C", "atoms_like_it_with_itself": 1, "bond_lengths_ang": {"H": [1.1], "O": [1.43], "C": [1.52, 1.53]}, "height_over_the_clean_face's_outermost_heavy_atom_ang": 2.1, "binding_energy_eV": {"r²SCAN": 290.22, "HSE06": 290.25, "PBEsol": 290.25}, "shifts": [{"from": "free AlMe2(OiPr)'s C bonded to H, O and 2 C", "eV": {"r²SCAN": -1.67, "HSE06": -1.69, "PBEsol": -1.69}, "initial-state_part_in_r²SCAN_eV": -0.6, "final-state_part_in_r²SCAN_eV": -1.07}], "in_r²SCAN": {"bader_charge_without_and_with_the_hole_e": [0.52, -0.56], "species'_gain_of_bader_electrons_with_the_hole": 0.12, "correction_for_the_hole's_images_already_included_eV": 2.39}}, {"line": "C 1s", "atom": "C5", "which_is": "C in C4H10AlO, bonded to 3 H and C", "atoms_like_it_with_itself": 2, "bond_lengths_ang": {"H": [1.09, 1.09, 1.09], "C": [1.53]}, "height_over_the_clean_face's_outermost_heavy_atom_ang": 2.2, "binding_energy_eV": {"r²SCAN": 288.71, "HSE06": 288.72, "PBEsol": 288.7}, "shifts": [{"from": "free AlMe2(OiPr)'s C bonded to 3 H and C", "eV": {"r²SCAN": -1.58, "HSE06": -1.58, "PBEsol": -1.62}, "initial-state_part_in_r²SCAN_eV": -0.47, "final-state_part_in_r²SCAN_eV": -1.11}], "in_r²SCAN": {"bader_charge_without_and_with_the_hole_e": [-0.05, -1.12], "species'_gain_of_bader_electrons_with_the_hole": 0.1, "range_of_the_like_atoms'_initial-state_shifts_from_this_one_eV": [0.0, 0.06], "correction_for_the_hole's_images_already_included_eV": 2.4}}, {"line": "N 1s", "atom": "N6", "which_is": "surface N bonded to 2 H and Si, and to Al of the species", "atoms_like_it_with_itself": 2, "bond_lengths_ang": {"H": [1.02, 1.02], "Si": [1.78], "species Al": [2.26]}, "hydrogen_bonds": ["donated to N, 2.25 Å from the H"], "height_over_the_clean_face's_outermost_heavy_atom_ang": 0.0, "binding_energy_eV": {"r²SCAN": 402.75, "HSE06": 402.74, "PBEsol": 402.71}, "shifts": [{"from": "the substrate's own line", "eV": {"r²SCAN": 2.33, "HSE06": 2.3, "PBEsol": 2.16}, "initial-state_part_in_r²SCAN_eV": 1.52, "final-state_part_in_r²SCAN_eV": 0.81}], "in_r²SCAN": {"bader_charge_without_and_with_the_hole_e": [-1.64, -1.46], "range_of_the_like_atoms'_initial-state_shifts_from_this_one_eV": [0.0, 0.21], "correction_for_the_hole's_images_already_included_eV": 2.1}}, {"line": "N 1s", "atom": "N7", "which_is": "surface N bonded to 2 Si, and to Al of the species", "atoms_like_it_with_itself": 1, "bond_lengths_ang": {"Si": [1.7, 1.7], "species Al": [1.88]}, "height_over_the_clean_face's_outermost_heavy_atom_ang": -1.4, "binding_energy_eV": {"r²SCAN": 399.92, "HSE06": 399.94, "PBEsol": 400.09}, "shifts": [{"from": "the substrate's own line", "eV": {"r²SCAN": -0.5, "HSE06": -0.49, "PBEsol": -0.46}, "initial-state_part_in_r²SCAN_eV": -0.55, "final-state_part_in_r²SCAN_eV": 0.05}], "in_r²SCAN": {"bader_charge_without_and_with_the_hole_e": [-2.32, -1.72], "correction_for_the_hole's_images_already_included_eV": 1.99}}], "agreement_of_the_functionals": {"shifts_whose_sign_they_agree_on": 7, "shifts_whose_sign_they_disagree_on": 0, "their_mean_span": "0.05 eV, or 3% of the shifts' mean size"}, "clean_face's_top_atoms'_binding_energies_in_r²SCAN_eV": ["N bonded to 2 H and Si, 0.0 Å deep: 402.16", "N bonded to H and 2 Si, 1.5 Å deep: 400.95", "N bonded to 3 Si, 1.2 Å deep: 400.59", "N bonded to 3 Si, 2.9 Å deep: 400.64"], "structure": {"about": "In Å, with z along the outward normal. The atoms with lines are numbered, and the rest of the species and the slab's nearest atoms follow.", "cell_ang": [[13.158, 0.0, 0.0], [-6.579, 11.395, 0.0], [0.0, 0.0, 23.0]], "atoms": ["Al1 0.00 0.00 0.00", "O2 -1.42 0.99 0.51", "C3 0.86 -0.73 1.66", "C4 -1.42 1.45 1.87", "C5 -1.62 2.96 1.96", "N6 1.10 1.96 -0.18", "N7 0.76 -0.53 -1.63", "H 1.68 -0.14 2.08", "H 1.25 -1.74 1.52", "H 0.11 -0.80 2.46", "C -2.49 0.70 2.65", "H -2.49 1.00 3.70", "H -2.30 -0.38 2.61", "H -3.48 0.90 2.23", "H -0.45 1.23 2.32", "H -0.84 3.49 1.42", "H -2.59 3.26 1.57", "H -1.56 3.27 3.01", "H 1.72 1.98 0.63", "H 0.42 2.72 -0.07", "Si -0.20 -0.54 -3.03", "Si 2.45 -0.78 -1.63", "Si 2.08 2.13 -1.65", "H -3.06 1.83 0.11", "H 3.08 -1.09 0.58", "H -1.37 2.63 -0.93", "N -1.21 -1.82 -0.18", "H -0.49 -2.40 0.26", "H -2.95 0.01 -0.87", "H -1.80 5.48 0.65", "H 2.84 -2.56 -0.14", "N -3.98 2.17 -0.13", "H -1.97 -1.76 0.50", "N 3.15 -1.61 -0.28", "H -4.60 1.37 -0.13", "N 3.14 0.81 -1.48", "N -1.27 0.84 -2.97", "N 2.89 -1.59 -3.09", "N -1.24 -1.94 -3.08", "N -1.34 5.78 -0.21", "N 0.71 -0.56 -4.53", "N 1.13 2.23 -3.08"]}, "run_times": ["the ground state of a slab in VASP, in PBEsol and then r²SCAN and then HSE06, with its answer to a field (174 atoms): 2,446 s on 16 vCPUs (AMD EPYC).", "a core hole of a slab in VASP, in PBEsol and then r²SCAN and then HSE06, 7 runs (174 atoms): 584 to 1,448 s each on 16 vCPUs (AMD EPYC, Intel Xeon)."]}